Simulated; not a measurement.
{"material": "amorphous SiO₂/largely crystalline HfO₂ with an oxide layer of 75% Be and 25% Ca", "family": "dipole layers between amorphous silica and largely crystalline hafnia", "design": {"dopant": "Be", "codopant": "Ca", "share": 25}, "added_cations_1e14_per_cm2": {"Be": 5.44, "Ca": 1.81}, "method": "Learned potentials made this structure. NEP89 quenched the two films, and PET-MAD relaxed them, and then, with every mass set to 25 u, melted the middle of the stack at 5000 K, held it at 3200 K for 4.5 ps, cooled it to 1400 K in 9 ps and then to 100 K, and relaxed it. r²SCAN at 500 eV (PAW, Γ point, dipole correction) then relaxed it for up to 12 steps, towards 0.12 eV/Å. Atoms tagged 0 stayed where the potentials put them, and those tagged 2 moved as one body. The undoped stacks' and crystalline oxides' values were calculated beforehand in the DFT code, with the same PAW files. A threshold shift is the vacuum step of a blank, which is the same stack with a layer of HfO₂, less this stack's.", "check_against_measurements": "This method missed its check: for six elements, differences between mean shifts were 0.32 V off, where 0.25 was allowed and predicting no change gives 0.44. That supports a large change's direction, and not its size. The other quantities are unchecked. No measured shift was compared for Be. No measured shift was compared for Ca.", "limits": "There is no silicon channel, gate metal or fixed charge, and the layer was put at the interface by hand. The potentials have no explicit long-range electrostatics. PET-MAD's energies favour large dipoles more than r²SCAN's do, so it probably exaggerates differences between layers. The slab's free faces can set its gap. The melt's height is fixed by an assumed volume for each oxide, which the added thickness mostly repeats.", "note": "This is one small glass. Its step scatters from glass to glass by 0.6 to 1.2 V, depending on the layer, so only the mean of many is a prediction. A state's shares are as the DFT code divides it among the atoms, and another division would give other shares.", "zero_of_the_shifts": "The blank only adds HfO₂ to HfO₂, which should shift nothing, yet its vacuum step lies 0.26 ± 0.05 V from that of the stack with no layer, for an unknown cause. So the zero of these shifts is unsure by about that much, and those from the blank were mostly more negative than the measured ones. This layer's mean shift is negative from the blank and positive from the stack with no layer, so the calculation doesn't show which way it moves a threshold.", "threshold_shift_of_all_cells_V": {"mean": -0.222, "standard_error": 0.069, "cells": 128, "mean_from_the_stack_with_no_layer": 0.042}, "r2SCAN": {"vacuum_step_hafnia_less_silica_eV": -0.506, "slab_gap_eV": 4.292, "highest_filled_state_shares": {"O": 0.96, "Si": 0.0, "Hf": 0.04, "Be": 0.0, "Ca": 0.0}, "lowest_empty_state_shares": {"O": 0.39, "Si": 0.02, "Hf": 0.58, "Be": 0.01, "Ca": 0.01}, "threshold_shift_V": -1.88, "largest_force_left_eV_per_angstrom": 0.09, "dopants": {"Be": {"effective_coordination_number": 3.25, "oxygen_bond_angstrom": 1.579, "share_of_its_oxygens_on_Si": 0.58, "share_of_its_oxygens_on_Hf": 0.63}, "Ca": {"effective_coordination_number": 3.55, "oxygen_bond_angstrom": 2.283, "share_of_its_oxygens_on_Si": 0.86, "share_of_its_oxygens_on_Hf": 0.29}}, "Si_O_Si_bridges": 37, "oxygens_on_one_Si": 22, "O_O_bonds": 0}, "structure_from_the_learned_potentials": {"cell_angstrom": [10.5, 10.5, 28.0], "elements": "O Si Si Si O O O Si O O O Si Si O Si O Si Si Si O Si O O Si O O O Si Si O O O O O Si O O Si O O Si O O O O Si O O Si O O O O Si O Si O O O Si Si O O Si O O O O O O O O Hf O O Hf O O O O Hf O O Hf Hf O Hf O O O Hf O Hf O O O O O Hf O Hf O O O Hf O O Hf O O Hf Hf O O Hf O O O O Hf Hf O O O O Hf O Hf O O Hf O O O Hf O O O Hf O Hf O O Hf Be O Be O O Be O O Ca Ca O Be Be Be O O", "tags": "1110001111100100011011100101100111000101100000110010101100000111001000012121221112122112221111122121211122121111212222112211112222121122222211211111111111111111", "positions_angstrom": [[3.196, 2.908, 14.26], [8.24, 4.416, 10.424], [6.653, 6.985, 9.175], [1.159, 3.825, 5.995], [6.919, 7.622, 6.011], [6.469, 1.469, 6.232], [9.995, 4.352, 10.016], [6.396, 5.613, 14.082], [1.123, 7.665, 13.839], [8.188, 4.676, 11.98], [1.766, 10.267, 10.507], [8.874, 3.632, 6.321], [10.361, 4.846, 8.496], [3.203, 8.174, 10.48], [3.841, 4.795, 5.799], [1.033, 4.197, 7.582], [7.846, 0.888, 6.91], [8.148, 1.257, 9.949], [3.331, 9.753, 10.161], [4.77, 3.497, 5.4], [0.379, 1.274, 15.16], [9.754, 0.823, 10.125], [10.261, 3.018, 12.304], [8.081, 8.376, 6.895], [1.217, 0.791, 8.232], [3.436, 6.085, 16.851], [1.856, 8.238, 7.413], [6.016, 2.721, 13.812], [0.49, 10.491, 9.433], [8.982, 2.022, 6.614], [10.392, 9.069, 8.864], [7.791, 5.129, 14.847], [5.78, 7.462, 10.46], [1.418, 1.258, 13.864], [2.26, 1.358, 7.129], [3.602, 4.779, 7.398], [3.718, 9.927, 8.622], [1.013, 6.287, 14.571], [2.317, 4.683, 5.207], [7.925, 2.881, 10.004], [5.807, 0.347, 11.961], [7.567, 8.204, 8.454], [1.594, 2.268, 5.98], [10.159, 4.002, 5.369], [4.715, 6.122, 5.477], [6.066, 3.047, 6.283], [3.826, 5.819, 11.504], [7.127, 0.594, 11.014], [0.318, 7.854, 7.888], [0.245, 6.421, 8.662], [10.302, 2.798, 14.921], [8.157, 9.908, 6.354], [3.604, 0.046, 14.274], [4.162, 3.597, 8.34], [6.872, 6.632, 17.119], [4.346, 7.277, 11.301], [7.372, 3.883, 5.759], [3.384, 2.216, 7.942], [7.768, 0.681, 8.495], [3.17, 9.232, 7.246], [5.41, 7.195, 6.487], [4.016, 3.829, 9.874], [7.566, 5.665, 9.626], [3.82, 9.863, 15.716], [5.585, 6.609, 8.002], [2.811, 0.039, 6.353], [4.443, 10.464, 11.102], [9.612, 7.793, 6.767], [8.996, 4.578, 7.643], [4.389, 8.449, 6.555], [5.712, 3.369, 7.855], [4.311, 8.112, 12.687], [4.279, 0.03, 22.365], [1.888, 5.016, 19.136], [5.752, 0.031, 20.98], [3.406, 10.296, 18.653], [2.987, 8.788, 22.737], [8.272, 7.029, 20.785], [7.603, 2.282, 13.899], [7.121, 8.781, 19.171], [8.933, 3.84, 13.656], [8.275, 3.53, 20.787], [1.796, 1.783, 19.049], [4.279, 3.53, 22.367], [6.864, 5.283, 21.271], [4.45, 8.674, 18.391], [3.132, 3.291, 18.744], [5.747, 7.032, 20.978], [0.18, 1.78, 22.788], [0.18, 8.782, 22.79], [5.838, 2.018, 17.354], [1.137, 1.15, 16.601], [3.779, 4.337, 15.761], [9.928, 10.469, 15.23], [10.204, 3.203, 17.933], [3.026, 0.031, 20.779], [5.427, 8.779, 22.793], [1.61, 9.301, 18.89], [9.531, 3.53, 22.368], [9.506, 5.586, 18.394], [1.613, 5.285, 21.266], [4.467, 1.637, 18.919], [5.852, 4.271, 13.289], [7.282, 1.868, 19.03], [1.617, 1.782, 21.264], [0.495, 7.034, 20.975], [5.377, 1.745, 12.686], [6.867, 1.78, 21.273], [7.25, 3.714, 17.057], [2.439, 9.324, 16.394], [8.136, 7.064, 18.639], [0.749, 4.97, 17.552], [5.751, 3.532, 20.98], [2.186, 3.65, 16.891], [1.616, 8.783, 21.263], [0.5, 0.032, 20.974], [0.178, 5.282, 22.79], [5.425, 5.282, 22.793], [7.143, 5.296, 19.254], [8.379, 3.763, 18.692], [9.529, 7.031, 22.367], [8.277, 0.024, 20.787], [4.326, 0.484, 16.79], [9.993, 0.571, 18.282], [6.286, 9.781, 13.092], [8.143, 10.425, 18.563], [3.024, 3.533, 20.783], [9.534, 0.028, 22.366], [8.238, 5.283, 22.741], [8.24, 1.783, 22.742], [0.52, 9.611, 17.248], [2.984, 5.287, 22.737], [7.154, 0.442, 16.885], [5.443, 2.61, 15.328], [6.865, 8.781, 21.27], [3.02, 7.04, 20.781], [0.499, 3.533, 20.975], [2.988, 1.784, 22.736], [4.276, 7.033, 22.366], [5.428, 1.78, 22.793], [4.906, 7.303, 17.023], [2.333, 5.247, 14.455], [8.238, 8.78, 22.743], [1.446, 3.57, 13.497], [3.291, 4.54, 10.962], [1.9, 3.962, 11.545], [0.441, 3.702, 11.147], [9.297, 8.634, 17.766], [0.03, 5.175, 13.793], [5.646, 8.338, 13.402], [0.562, 6.359, 16.124], [5.475, 5.547, 15.457], [2.258, 9.171, 12.944], [7.741, 0.054, 14.759], [4.889, 8.632, 15.499], [6.967, 5.137, 16.346], [2.942, 1.405, 14.191], [0.509, 1.811, 18.005], [4.67, 3.745, 17.528], [6.503, 7.054, 13.478]]}, "structure_after_r2SCAN": {"cell_angstrom": [10.5, 10.5, 28.0], "elements": "O Si Si Si O O O Si O O O Si Si O Si O Si Si Si O Si O O Si O O O Si Si O O O O O Si O O Si O O Si O O O O Si O O Si O O O O Si O Si O O O Si Si O O Si O O O O O O O O Hf O O Hf O O O O Hf O O Hf Hf O Hf O O O Hf O Hf O O O O O Hf O Hf O O O Hf O O Hf O O Hf Hf O O Hf O O O O Hf Hf O O O O Hf O Hf O O Hf O O O Hf O O O Hf O Hf O O Hf Be O Be O O Be O O Ca Ca O Be Be Be O O", "tags": "1110001111100100011011100101100111000101100000110010101100000111001000012121221112122112221111122121211122121111212222112211112222121122222211211111111111111111", "positions_angstrom": [[3.347, 2.939, 14.263], [8.272, 4.42, 10.438], [6.662, 6.987, 9.178], [1.159, 3.825, 5.995], [6.919, 7.622, 6.011], [6.469, 1.469, 6.232], [10.026, 4.346, 10.015], [6.559, 5.644, 14.087], [1.259, 7.669, 13.83], [8.281, 4.666, 11.994], [1.783, 10.281, 10.499], [8.874, 3.632, 6.321], [10.361, 4.846, 8.496], [3.243, 8.21, 10.529], [3.841, 4.795, 5.799], [1.033, 4.197, 7.582], [7.846, 0.888, 6.91], [8.164, 1.264, 9.942], [3.356, 9.779, 10.175], [4.77, 3.497, 5.4], [0.551, 1.29, 15.15], [9.762, 0.821, 10.119], [10.375, 3.031, 12.307], [8.081, 8.376, 6.895], [1.217, 0.791, 8.232], [3.619, 6.135, 16.827], [1.856, 8.238, 7.413], [6.161, 2.74, 13.816], [0.5, 10.49, 9.438], [8.982, 2.022, 6.614], [10.392, 9.069, 8.864], [7.966, 5.178, 14.829], [5.811, 7.497, 10.459], [1.58, 1.257, 13.842], [2.26, 1.358, 7.129], [3.602, 4.779, 7.398], [3.718, 9.927, 8.622], [1.17, 6.291, 14.568], [2.317, 4.683, 5.207], [7.952, 2.89, 9.997], [5.854, 0.37, 11.978], [7.567, 8.204, 8.454], [1.594, 2.268, 5.98], [10.159, 4.002, 5.369], [4.715, 6.122, 5.477], [6.066, 3.047, 6.283], [3.904, 5.842, 11.5], [7.15, 0.602, 11.001], [0.318, 7.854, 7.888], [0.245, 6.421, 8.662], [10.475, 2.817, 14.917], [8.157, 9.908, 6.354], [3.798, 0.104, 14.289], [4.162, 3.597, 8.34], [7.096, 6.681, 17.127], [4.398, 7.312, 11.33], [7.372, 3.883, 5.759], [3.384, 2.216, 7.942], [7.768, 0.681, 8.495], [3.17, 9.232, 7.246], [5.41, 7.195, 6.487], [4.046, 3.84, 9.871], [7.581, 5.67, 9.643], [4.031, 9.905, 15.721], [5.585, 6.609, 8.002], [2.811, 0.039, 6.353], [4.464, 10.503, 11.125], [9.612, 7.793, 6.767], [8.996, 4.578, 7.643], [4.389, 8.449, 6.555], [5.712, 3.369, 7.855], [4.391, 8.128, 12.725], [4.583, 0.069, 22.38], [2.168, 5.052, 19.155], [6.056, 0.07, 20.995], [3.687, 10.363, 18.688], [3.291, 8.827, 22.752], [8.576, 7.069, 20.801], [7.745, 2.289, 13.883], [7.398, 8.823, 19.184], [9.08, 3.846, 13.672], [8.579, 3.57, 20.802], [2.087, 1.799, 19.028], [4.583, 3.57, 22.383], [7.167, 5.323, 21.286], [4.689, 8.721, 18.357], [3.4, 3.337, 18.756], [6.05, 7.071, 20.993], [0.484, 1.819, 22.803], [0.484, 8.821, 22.805], [6.093, 2.071, 17.364], [1.35, 1.178, 16.569], [3.961, 4.372, 15.756], [10.078, 10.51, 15.213], [10.475, 3.242, 17.955], [3.33, 0.071, 20.794], [5.731, 8.819, 22.808], [1.894, 9.339, 18.901], [9.835, 3.57, 22.383], [9.774, 5.625, 18.43], [1.917, 5.324, 21.281], [4.762, 1.691, 18.937], [5.982, 4.298, 13.32], [7.56, 1.914, 19.034], [1.92, 1.822, 21.28], [0.799, 7.073, 20.99], [5.479, 1.787, 12.692], [7.17, 1.82, 21.288], [7.499, 3.769, 17.059], [2.639, 9.335, 16.338], [8.388, 7.1, 18.647], [1.009, 5.015, 17.586], [6.055, 3.571, 20.996], [2.426, 3.674, 16.915], [1.92, 8.822, 21.278], [0.804, 0.072, 20.989], [0.482, 5.321, 22.805], [5.729, 5.321, 22.809], [7.407, 5.333, 19.261], [8.641, 3.805, 18.7], [9.833, 7.071, 22.382], [8.581, 0.064, 20.802], [4.541, 0.517, 16.804], [10.26, 0.614, 18.308], [6.356, 9.804, 13.091], [8.408, 10.47, 18.569], [3.328, 3.572, 20.798], [9.838, 0.068, 22.382], [8.542, 5.323, 22.756], [8.544, 1.822, 22.757], [0.779, 9.639, 17.292], [3.288, 5.326, 22.752], [7.389, 0.483, 16.898], [5.623, 2.624, 15.339], [7.169, 8.82, 21.286], [3.324, 7.08, 20.796], [0.803, 3.573, 20.99], [3.292, 1.823, 22.751], [4.58, 7.072, 22.381], [5.732, 1.82, 22.808], [5.113, 7.332, 17.005], [2.495, 5.262, 14.445], [8.542, 8.82, 22.759], [1.592, 3.595, 13.482], [3.346, 4.579, 10.955], [1.971, 4.016, 11.513], [0.513, 3.728, 11.148], [9.559, 8.668, 17.774], [0.184, 5.183, 13.785], [5.727, 8.365, 13.449], [0.744, 6.356, 16.124], [5.679, 5.576, 15.488], [2.353, 9.248, 13.018], [7.894, 0.017, 14.767], [5.108, 8.678, 15.472], [7.179, 5.19, 16.365], [3.101, 1.44, 14.194], [0.776, 1.848, 18.0], [4.906, 3.798, 17.518], [6.612, 7.088, 13.483]]}, "run_times": ["melt and quench of 2 cells with the learned potential PET-MAD, 64 runs (160 atoms): 3,147 to 11,234 s each on 4 vCPUs (AMD EPYC, Intel Xeon).", "r²SCAN relaxation, 128 runs (160 atoms): 100 to 1,109 s each on 16 vCPUs (AMD EPYC, Intel Xeon).", "HSE06 single point, 4 runs (160 atoms): 388 to 697 s each on 16 vCPUs (AMD EPYC, Intel Xeon)."]}